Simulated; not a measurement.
{"formula": "MnIrSb6", "space_group": "C2/m", "property": "electric field gradients and quadrupole couplings", "method": {"name": "r²SCAN+rVV10", "program": "dft", "known_error": "These runs use the DFT code's usual PAW data, as the ground state did."}, "notes": ["The gradients are for atoms at rest. Vzz is the tensor's principal value of largest size. A coupling is the size of eQVzz/h, for the isotope's tabulated quadrupole moment Q (Stone, IAEA, INDC(NDS)-0833, 2021). A site's number counts its element's sites in the structure's order.", "Spin–orbit coupling is left out, which can move the gradients at and beside Ir and Sb. In our tests it moved some heavy elements' by next to nothing, and Bi's in Bi₂Se₃ by over half.", "The gradients are those of the magnetic state, whose order, uneven filling of the orbitals or slight distortion can give a site a gradient or an asymmetry that the structure's symmetry forbids. Where it makes a site's atoms differ, the largest is given. An NQR line leaves out the hyperfine field of that order, which would split it.", "The remaining notes are on the crystal's structure and ground state.", "r²SCAN+rVV10 can give a metal moments that are too large, or that the real one lacks, and can choose the wrong order."], "caution": "Some of these results are doubtful; see the notes after them.", "structure": {"cell": {"a": 13.185, "b": 9.346, "c": 9.382, "beta": 134.73}, "sites": [["Mn", "4e", 0.25, 0.25, 0], ["Ir", "4f", 0.25, 0.25, 0.5], ["Sb", "4i", 0.154, 0, 0.8076], ["Sb", "4i", 0.1639, 0, 0.512], ["Sb", "8j", -0.001, 0.3464, 0.6583], ["Sb", "8j", 0.1535, 0.1597, 0.1563]], "relaxed_in": "r²SCAN+rVV10", "starting_structure": "a calculated one from the Alexandria database"}, "values": {"sites": {"Mn": {"Vzz_1e21_V_per_m2": -0.62, "asymmetry": 0.98, "isotope": "55Mn", "quadrupole_coupling_size_MHz": 4.98, "highest_NQR_line_MHz": 1.32}, "Ir": {"Vzz_1e21_V_per_m2": -2.72, "asymmetry": 0.77, "Vzz_axis": "at 49° to its shortest bond (to Sb)", "isotope": "191Ir", "quadrupole_coupling_size_MHz": 53.7, "highest_NQR_line_MHz": 29.4}, "Sb1": {"Vzz_1e21_V_per_m2": -17.5, "asymmetry": 0.67, "isotope": "121Sb", "quadrupole_coupling_size_MHz": 230, "highest_NQR_line_MHz": 64.3}, "Sb2": {"Vzz_1e21_V_per_m2": -22.4, "asymmetry": 0.86, "isotope": "121Sb", "quadrupole_coupling_size_MHz": 294, "highest_NQR_line_MHz": 79.5}, "Sb3": {"Vzz_1e21_V_per_m2": -19.3, "asymmetry": 0.65, "isotope": "121Sb", "quadrupole_coupling_size_MHz": 254, "highest_NQR_line_MHz": 71.1}, "Sb4": {"Vzz_1e21_V_per_m2": -19.8, "asymmetry": 0.65, "isotope": "121Sb", "quadrupole_coupling_size_MHz": 259, "highest_NQR_line_MHz": 72.8}}}, "ground_state": {"method": "r²SCAN+rVV10", "program": "dft", "energy_above_hull_meV_per_atom": 50, "magnetic_order": "antiferromagnetic"}, "notes_on_the_results": {"notes": ["By Löwdin's projections in the DFT code, Ir's d orbitals hold 8.18 electrons, and dxy + dx²−y² − (dxz + dyz)/2 − dz² is −0.06, with z along the axis of Vzz. These counts move charge from anions to cations, so they compare only between sites with like neighbours, and to about 0.03 electron. A positive imbalance makes Vzz more positive, but uneven p orbitals, which aren't counted, often outweigh it.", "The gradient at Ir is less sure than the known error says.", "At Mn, Sb1, Sb2, Sb3 and Sb4, a coarser mesh of k-points may change the gradient by up to a quarter, or by 0.04 × 10²¹ V/m² where it is small.", "Where the asymmetry is near 1, Vzz's sign and axis say little."]}, "run_times": {"this_property": ["r²SCAN+rVV10 single point with electric field gradients (16 atoms, 500 k-points, spin-polarised): 7.4 min on 16 vCPUs (Intel Xeon).", "r²SCAN+rVV10 single point with electric field gradients on a coarser k-mesh as a check (16 atoms, 6×6×6 k-mesh, spin-polarised): 3.4 min on 16 vCPUs (Intel Xeon).", "r²SCAN+rVV10 single point (16 atoms, 6×6×6 k-mesh, spin-polarised): 2.2 min on 16 vCPUs (AMD EPYC).", "Together these used 3.5 vCPU-hours."]}}